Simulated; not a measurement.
{"formula": "C11H14N2O", "space_group": "C2/c", "property": "refractive index and optical absorption", "method": {"name": "r²SCAN+rVV10 by independent particles, moved to HSE06's gap, without excitons, local fields, phonons or spin–orbit coupling", "program": "dft", "known_error": "In our tests on three crystals of molecules or rare-gas atoms the refractive index was 6 to 9% too high, partly because their relaxed cells are denser than the measured ones."}, "notes": ["Local fields, which are strong in a molecule or a molecular ion, would lower the index most along its bonds, and can halve the birefringence, though they hardly changed a carbonate's.", "The onsets rest on HSE06's gap, which is too narrow in such crystals, and leave out excitons, which lower a real edge and so take back much of that error, or reverse it. In our two tests, that gap lay 0.3 and 0.4 eV above the measured edge of absorption.", "Coordinates of k are in the reciprocal axes of the conventional cell.", "The remaining notes are on the crystal's structure and ground state.", "In a crystal of molecules, the gap in r²SCAN+rVV10 was typically 35 to 45% narrower than by G₀W₀ in our tests."], "caution": "Some of these results are doubtful; see the notes after them.", "values": {"refractive_index_at_long_wavelengths": 1.61, "electronic_permittivity": 2.58, "refractive_index_at_589_nm": 1.62, "refractive_index_at_589_nm_by_polarisation": {"at 17° from c": 1.55, "along b": 1.59, "at 37° from a": 1.72}, "birefringence_at_long_wavelengths": 0.162, "birefringence_at_589_nm": 0.171, "abbe_number": 58, "onset_of_direct_absorption_at_1_per_μm_eV": 5.46, "onset_above_band_gap_eV": 0.35, "onset_of_direct_absorption_at_10_per_μm_eV": 7.25, "direct_absorption_at_589_nm_per_μm": 0, "efficiency_of_an_ideal_solar_cell_0.5_μm_thick_by_direct_absorption_percent": 0.0}, "structure": {"cell": {"a": 17.804, "b": 7.452, "c": 7.99, "beta": 109.87}, "sites": [["C", "4e", 0, 0.095, 0.25], ["C", "8f", 0.0395, 0.3999, 0.3283], ["C", "8f", 0.0425, 0.2123, 0.4088], ["C", "8f", 0.1242, 0.1406, 0.5203], ["C", "8f", 0.1581, 0.2495, 0.6929], ["C", "8f", 0.2411, 0.2101, 0.7896], ["H", "8f", 0.0032, 0.2089, 0.4897], ["H", "8f", 0.0437, 0.5084, 0.4226], ["H", "8f", 0.0897, 0.4142, 0.2796], ["H", "8f", 0.12, -0.0011, 0.5513], ["H", "8f", 0.1234, 0.2261, 0.7807], ["H", "8f", 0.1551, 0.3932, 0.6628], ["H", "8f", 0.1645, 0.15, 0.4433], ["O", "4e", 0, 0.9317, 0.25], ["N", "8f", 0.1919, 0.3178, 0.1364]], "relaxed_in": "r²SCAN+rVV10", "starting_structure": "a measured one from the Crystallography Open Database"}, "ground_state": {"method": "r²SCAN+rVV10", "program": "dft", "energy_above_hull_meV_per_atom": 181, "magnetic_order": "none"}, "notes_on_the_results": {"notes": ["Every transition is moved up by 1.30 eV, which makes the least direct gap 5.13 eV, as in HSE06. That is also its band gap, to within 0.02 eV.", "The transition across r²SCAN+rVV10's least direct gap, at the zone-boundary point k = (1, 0, 0), is weak: its Kane energy 2|p|²/m is 0.03 eV, as a mean over polarisations. No transition at that point up to 3.0 eV higher has a mean Kane energy of 1 eV.", "Direct absorption that is under 1 per μm, but can still matter in a thick piece, begins at the least direct gap of 5.13 eV.", "Some polarisation reaches 1 per μm at 5.42 eV, but from 5.83 to 6.60 eV none does, and only at 7.03 eV do they all. The first polarisation lies at 4° from c and the last along b, 90° apart. In between, the strongest absorption falls back to 0.00 per μm, at 6.28 eV.", "Up to 12 eV, the mean ε₂, smoothed by 0.1 eV, has peaks of 0.18 at 5.6 eV, 0.84 at 7.7 eV and 5.2 at 9.2 eV.", "A weaker band lies below the main absorption, and the onset at 1 per μm may be either's.", "The remaining notes are on the crystal's structure and ground state.", "Its volume ends 8% smaller than in the measured structure from which it began. The calculation leaves out thermal and zero-point expansion."]}, "run_times": {"this_property": ["HSE06 single point with band energies (56 atoms, 15 k-points, bands at 5 k-points): 26 s on 16 vCPUs (AMD EPYC).", "r²SCAN+rVV10 single point with independent-particle optics (56 atoms, 36 k-points, 18-point k-mesh for the optics, 201 bands, k·p interpolation between the k-points): 25 s on 16 vCPUs (AMD EPYC).", "r²SCAN+rVV10 single point with independent-particle optics (56 atoms, 36 k-points, 1 k-point for the optics, 82 empty bands): 24 s on 16 vCPUs (AMD EPYC).", "Together these used 20 vCPU-minutes."]}}